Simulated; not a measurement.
{"formula": "CeOs4As12", "space_group": "Im-3", "property": "Mössbauer parameters", "of": {"nucleus": "189Os"}, "method": {"name": "r²SCAN", "program": "dft", "known_error": "These runs use the DFT code's usual PAW data, as the ground state did."}, "notes": ["The parameters are for atoms at rest. Velocities are for the γ ray of 36.2 keV. The coupling is eQVzz, for the ground level's tabulated quadrupole moment Q of +860 mb (Stone, IAEA, INDC(NDS)-0833, 2021).", "The hyperfine field rests on the calculated magnetic order, leaves out its orbital and dipolar parts, which can be as large, and isn't given as a value. It has hardly been tested at this nucleus, and may be several times off.", "The isomer shift is against a source of ¹⁸⁹Ir, from the density at the nucleus by a straight line that is fitted to the measured shifts of 5 sites. So few sites, none of them in an alloy, make the known error itself unsure, and three of them are complex ions, which we calculated in salts of our own choice. We haven't compared this nucleus's calculated couplings with measured ones.", "Spin–orbit coupling is left out, which can move the gradients at and beside Ce and Os. In our tests it moved some heavy elements' by next to nothing, and Bi's in Bi₂Se₃ by over half.", "The gradients are those of the magnetic state, whose order, uneven filling of the orbitals or slight distortion can give a site a gradient or an asymmetry that the structure's symmetry forbids.", "The remaining notes are on the crystal's structure and ground state.", "r²SCAN leaves the 4f electron of trivalent Ce at the Fermi level, which can make an insulator a metal. A partly filled 4f shell has several states in r²SCAN, and a calculation can end in one that is up to 0.1 eV per atom above the lowest.", "r²SCAN can give a metal moments that are too large, or that the real one lacks, and can choose the wrong order."], "structure": {"cell": {"a": 8.557}, "sites": [["Ce", "2a", 0, 0, 0], ["Os", "8c", 0.25, 0.25, 0.25], ["As", "24g", 0, 0.1488, 0.3476]], "relaxed_in": "r²SCAN", "starting_structure": "a calculated one from the Materials Project"}, "values": {"sites": {"Os": {"isomer_shift_mm_per_s": 0.44, "quadrupole_coupling_mm_per_s": 10.83, "Vzz_1e21_V_per_m2": 15.2, "asymmetry": 0, "Vzz_axis": "along ⟨111⟩", "contact_hyperfine_field_T": null}}}, "ground_state": {"method": "r²SCAN", "program": "dft", "energy_above_hull_meV_per_atom": 0, "magnetic_order": "antiferromagnetic"}, "notes_on_the_results": {"notes": ["At Os the calculation gives a contact hyperfine field of zero.", "By Löwdin's projections in the DFT code, Os's d orbitals hold 7.19 electrons, and dxy + dx²−y² − (dxz + dyz)/2 − dz² is +0.06, with z along the axis of Vzz. These counts move charge from anions to cations, so they compare only between sites with like neighbours, and to about 0.03 electron. A positive imbalance makes Vzz more positive, but uneven p orbitals, which aren't counted, often outweigh it."]}, "run_times": {"this_property": ["r²SCAN single point with electric field gradients (34 atoms, 250 k-points, spin-polarised): 3.7 min on 16 vCPUs (Intel Xeon).", "r²SCAN single point with electric field gradients on a coarser k-mesh as a check (34 atoms, 5×5×5 k-mesh, spin-polarised): 65 s on 16 vCPUs (Intel Xeon).", "r²SCAN single point (34 atoms, 128 k-points, spin-polarised): 2.1 min on 16 vCPUs (AMD EPYC).", "Together these used 1.8 vCPU-hours."]}}